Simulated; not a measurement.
{"formula": "Zr3NbC4", "space_group": "R-3m", "property": "surface energy and work function", "of": {"face": "(0 1 -1 2)", "termination": "half a plane of Zr, with 2 C at 0.70 Å beneath it as cut"}, "method": {"name": "r²SCAN on a slab", "program": "dft", "known_error": "In our r²SCAN tests, work functions were 0.2 eV too low on average and up to 0.7 (37 faces of 16 crystals), and five elements' mean surface energies within 21% of measurement; compounds' are untested."}, "notes": ["The surface stress is rough: in our test on one face of a metal, it went from 0.8 to 1.9 N/m with the mesh and the thickness.", "The cut leaves half of one plane on each side, and a face that ends in a whole plane can have very different values.", "The cut breaks 30.7 Zr–Zr (3.29 to 3.32 Å), 22.3 Zr–C (2.33 to 2.35 Å), 8.4 Zr–Nb (3.26 Å), 5.6 Nb–C (2.28 Å) and 5.6 Nb–Nb (3.29 Å) bonds per nm², for the two new faces together.", "The slab is bare and stoichiometric. A learned potential (PET-OMat) chose its cut and starting positions, from which r²SCAN relaxed it. A reconstruction may have been missed, and no other thickness was tried."], "values": {"surface_energy_J_per_m2": 2.82, "work_function_eV": 2.41, "tensile_surface_stress_averaged_over_directions_N_per_m": 0.3, "outer_atoms_move_out_from_slab_middle_A": {"Zr": -0.12}}, "structure": {"cell": {"a": 3.286, "c": 32.248}, "sites": [["Zr", "3a", 0, 0, 0], ["Zr", "6c", 0, 0, 0.2487], ["Nb", "3b", 0, 0, 0.5], ["C", "6c", 0, 0, 0.1277], ["C", "6c", 0, 0, 0.3759]], "relaxed_in": "r²SCAN", "starting_structure": "a calculated one from the Materials Project", "slab": {"atoms": 64, "thickness_A": 11.2, "surface_cell": {"a": 6.57, "b": 10.92, "gamma": 90.0}}}, "ground_state": {"method": "r²SCAN", "program": "dft", "energy_above_hull_meV_per_atom": 7, "magnetic_order": "none"}, "notes_on_the_results": {"notes": ["Another cut of this face gives 2.9 J/m²."]}, "run_times": {"this_property": ["The learned potential PET-OMat, first guess at the structure, which DFT may not use (8 atoms): 13 s on 4 vCPUs (Intel Xeon).", "The learned potential PET-OMat, screening and relaxations of candidate slabs, 3 runs (at most 112 atoms): from 18 s (1 face) to 2.4 min (14 faces) on 16 vCPUs, summing to 3.3 min.", "r²SCAN relaxation in a fixed cell (40 atoms, 33 k-points, cell with vacuum, 6 steps): 19 s on 16 vCPUs (AMD EPYC).", "r²SCAN single point, 2 runs: 66 s (40 atoms, 85 k-points, cell with vacuum) and 8.5 min (8 atoms, 2,380 k-points) on 4 vCPUs (AMD EPYC).", "r²SCAN relaxation in a fixed cell, 3 runs (cell with vacuum): from 9 s (16 atoms, 77 k-points, 6 steps) to 54 s (64 atoms, 24 k-points, 6 steps) on 16 vCPUs (AMD EPYC), summing to 91 s.", "r²SCAN single point, 5 runs: from 11 s (16 atoms, 170 k-points, cell with vacuum) to 69 s (64 atoms, 45 k-points, cell with vacuum) on 16 vCPUs (AMD EPYC), summing to 3.3 min.", "r²SCAN single point (8 atoms, 2,040 k-points): 70 s on 4 vCPUs (AMD EPYC).", "Together these used 3.0 vCPU-hours.", "These runs were for 4 cuts of its faces together."]}}